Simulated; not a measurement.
{"material": "Pm-3m YZn(100) on P4/nmm TaMoN(001)", "family": "joints between two conductors", "design": {"substrate": "TaMoN", "film": "YZn", "fit": 1}, "method": "One abrupt interface between two stoichiometric slabs in vacuum, at 0 K, with the film strained to the substrate. Indices are on the axes of each space group's standard setting. Each crystal was relaxed beforehand in r²SCAN+rVV10 in VASP. The learned potential PET-MAD ranked its faces and endings, and with D3 chose the arrangement, and but for magnetic metals and some other magnets set the film's thinning and inner displacements and each slab's far face, which DFT holds as they are. r²SCAN+rVV10 in our DFT code (PAW, 480 eV, dipole correction) relaxed up to 6 Å on each side of the interface, and the same atoms of each slab alone, for up to three pairs of endings. The values are those of the pair with the highest work of separation less the cost of its two cuts, which is the potential's less what the bare slabs gain in DFT.", "check_against_measurements": {"summary": "The works were compared with published values for 30 pairs. The 6 pairs of solid elements, whose values rest on estimated surface energies, were 0.27 J/m² off (root mean square), but the 24 of a metal on a carbide, nitride or boride, mostly measured as liquid drops and then raised by 28% (the median by which the solid metals' calculated surface energies exceed their liquids' measured surface tensions), were 1.3 J/m² too high on average, and their differences hardly beat predicting none (1.15 against 1.26 J/m²). The work functions of 41 faces, nearly all of elements, were 0.31 eV off, and 0.11 eV too low on average. Works between other compounds, and the distance, are unchecked. About a fifth of the library was added after this comparison: most of its magnets, ordered alloys and semimetals, every crystal of over 24 atoms, and those with Pr, Nd or a noble gas.", "properties": {"work of separation": {"bar": "missed, with an error in a change of 1.18 J/m², against a bar of 0.45 and 1.44 for predicting no change", "least_change_taken_as_resolved": "1.45 J/m²"}, "contact potential": {"bar": "missed, with an error in a change of 0.41 eV, against a bar of 0.30 and 0.82 for predicting no change", "least_change_taken_as_resolved": "0.45 eV"}}}, "warnings": ["Nothing tests how far the two crystals would react in time, or whether this interface could be grown. Other faces, endings or oxygen contents can give very different values."], "substrate": {"formula": "TaMoN", "space_group": "P4/nmm", "lattice_lengths_A": [3.072, 3.072, 7.81], "face": "(001)", "cells_in_the_ending": 1, "outer_planes_before_relaxing": "N, Ta at 0.3 Å, Mo at 2.2 Å", "on_the_relaxed_bare_face": "each element's outermost atom lies at a depth of 0.0 Å for N, 0.4 Å for Ta and 2.2 Å for Mo", "bare_work_function_eV": 2.7}, "film": {"formula": "YZn", "space_group": "Pm-3m", "lattice_lengths_A": [3.553, 3.553, 3.553], "face": "(100)", "cells_in_the_ending": 1, "outer_planes_before_relaxing": "Y, Zn at 1.8 Å", "on_the_relaxed_bare_face": "each element's outermost atom lies at a depth of 0.0 Å for Y and 1.8 Å for Zn", "note": "The lattice lengths are the unstrained crystal's, and the bare levels the strained film's.", "bare_work_function_eV": 3.31}, "fit": "4 cells of YZn(100) on 5 of TaMoN(001), with [001] along [120], in 47.2 Å² and 92 atoms; the film is strained by −3.3% and −3.3% in the plane and +3.4% along its normal", "values": {"work_of_separation_J_per_m2": 2.58, "shortest_distance_across_A": 2.41, "contact_potential_eV": 0.61}, "standard_errors": {}, "definitions": {"work_of_separation_J_per_m2": "The energy to part the interface into two relaxed slabs, with the film still strained.", "shortest_distance_across_A": "The shortest distance between an atom of the substrate and one of the film.", "contact_potential_eV": "The film's work function less the substrate's, on the bare faces that join."}, "search": ["the learned potential PET-MAD, with D3's dispersion, relaxed 32 placings of 2 pairs of endings, and has a work of separation of 2.35 J/m² for this one", "TaMoN ends, before relaxing and in one cell of its face, in N, Ta at 0.3 Å, Mo at 2.2 Å", "YZn ends, before relaxing and in one cell of its face, in Y, Zn at 1.8 Å"], "other_endings": ["in the same DFT with YZn ending in Zn, Y at 1.8 Å, which ranks 0.61 J/m² behind: contact potential +1.47 eV and work of separation 1.94 J/m², with a bare work function of 4.17 eV for YZn and Zn–N nearest across (its joined cell's furthest atom, of Y, moved 1.17 Å)"], "bonding": "shortest distance across 2.41 Å (Y–N, the film's atom first); contacts within 1.17 times their covalent radii and 0.7 Å of both atoms' shortest: Y–N 8.5 per nm² at 2.41 Å", "structure": {"cell_A": [[3.072, 6.144, 0.0], [-6.144, 3.072, 0.0], [0.0, 0.0, 43.2]], "symbols": "N Ta Mo Mo Ta N N Ta Mo Mo Ta N N Ta Mo Mo Ta N N Ta Mo Mo Ta N N Ta Mo Mo Ta N N Ta Mo Mo Ta N N Ta Mo Mo Ta N N Ta Mo Mo Ta N N Ta Mo Mo Ta N N Ta Mo Mo Ta N Zn Y Zn Y Zn Y Zn Y Zn Y Zn Y Zn Y Zn Y Zn Y Zn Y Zn Y Zn Y Zn Y Zn Y Zn Y Zn Y", "substrate_atoms": 60, "positions_from_the_learned_potential_A": [[-3.08, 4.6, 7.2], [-1.54, 3.07, 7.56], [-3.08, 4.6, 9.39], [-1.54, 3.07, 10.88], [-3.07, 4.61, 12.71], [-1.54, 3.07, 13.05], [-3.07, 4.61, 14.97], [-1.54, 3.07, 15.31], [-3.08, 4.6, 17.15], [-1.53, 3.06, 18.63], [-3.05, 4.63, 20.49], [-1.51, 3.05, 20.83], [-3.08, 7.67, 7.2], [-1.54, 6.14, 7.56], [-3.08, 7.68, 9.39], [-1.54, 6.14, 10.88], [-3.07, 7.68, 12.71], [-1.54, 6.14, 13.05], [-3.07, 7.68, 14.97], [-1.54, 6.14, 15.31], [-3.07, 7.68, 17.15], [-1.55, 6.16, 18.63], [-3.09, 7.71, 20.49], [-1.56, 6.17, 20.83], [-0.0, 1.53, 7.2], [-4.61, 3.07, 7.56], [-0.0, 1.53, 9.39], [-4.61, 3.07, 10.88], [0.0, 1.54, 12.71], [-4.61, 3.07, 13.05], [0.0, 1.54, 14.97], [-4.61, 3.07, 15.31], [-0.01, 1.54, 17.15], [-4.6, 3.08, 18.63], [0.02, 1.51, 20.49], [-4.59, 3.1, 20.83], [-0.0, 4.6, 7.2], [-4.61, 6.14, 7.56], [-0.0, 4.6, 9.39], [1.53, 3.07, 10.88], [0.0, 4.61, 12.71], [-4.61, 6.14, 13.05], [0.0, 4.61, 14.97], [-4.61, 6.14, 15.31], [-0.01, 4.61, 17.15], [1.53, 3.07, 18.62], [-0.03, 4.59, 20.49], [1.53, 3.07, 20.88], [-0.0, 7.67, 7.2], [1.53, 6.14, 7.56], [-0.0, 7.68, 9.39], [1.53, 6.14, 10.88], [0.0, 7.68, 12.71], [1.54, 6.14, 13.05], [0.0, 7.68, 14.97], [1.54, 6.14, 15.31], [-0.0, 7.68, 17.15], [1.51, 6.14, 18.63], [-3.07, 1.54, 20.58], [1.51, 6.12, 20.83], [-0.0, 0.0, 36.0], [0.76, 5.38, 34.28], [-0.0, 0.01, 32.45], [0.76, 5.38, 30.61], [-0.01, 0.01, 28.77], [0.71, 5.36, 26.94], [-3.07, 9.21, 25.33], [1.33, 5.62, 23.18], [1.53, 3.08, 36.0], [-0.77, 2.31, 34.28], [1.53, 3.08, 32.45], [-0.77, 2.31, 30.61], [1.53, 3.08, 28.77], [-0.76, 2.26, 26.94], [1.53, 3.08, 25.02], [-1.01, 2.88, 23.18], [-3.08, 1.54, 36.0], [-2.31, 6.91, 34.28], [-3.08, 1.54, 32.45], [-2.31, 6.92, 30.61], [-3.08, 1.54, 28.77], [-2.32, 6.97, 26.95], [-3.08, 1.55, 25.0], [-2.08, 6.34, 23.18], [-1.54, 4.61, 36.0], [-3.85, 3.84, 34.28], [-1.54, 4.62, 32.45], [-3.85, 3.85, 30.61], [-1.54, 4.62, 28.77], [-3.8, 3.86, 26.94], [-1.54, 4.61, 25.34], [-4.42, 3.61, 23.18]], "relaxed_positions_A": [[-3.08, 4.6, 7.2], [-1.54, 3.07, 7.56], [-3.08, 4.6, 9.39], [-1.54, 3.07, 10.88], [-3.07, 4.61, 12.71], [-1.54, 3.07, 13.05], [-3.07, 4.61, 14.97], [-1.54, 3.07, 15.31], [-3.07, 4.61, 17.15], [-1.53, 3.06, 18.65], [-3.04, 4.61, 20.54], [-1.52, 3.06, 20.83], [-3.08, 7.67, 7.2], [-1.54, 6.14, 7.56], [-3.08, 7.68, 9.39], [-1.54, 6.14, 10.88], [-3.07, 7.68, 12.71], [-1.54, 6.14, 13.05], [-3.07, 7.68, 14.97], [-1.54, 6.14, 15.31], [-3.07, 7.68, 17.15], [-1.54, 6.15, 18.65], [-3.07, 7.71, 20.54], [-1.56, 6.16, 20.83], [-0.0, 1.53, 7.2], [-4.61, 3.07, 7.56], [-0.0, 1.53, 9.39], [-4.61, 3.07, 10.88], [0.0, 1.54, 12.71], [-4.61, 3.07, 13.05], [0.0, 1.54, 14.97], [-4.61, 3.07, 15.31], [-0.0, 1.54, 17.15], [-4.6, 3.08, 18.65], [-0.0, 1.51, 20.54], [-4.59, 3.09, 20.83], [-0.0, 4.6, 7.2], [-4.61, 6.14, 7.56], [-0.0, 4.6, 9.39], [1.53, 3.07, 10.88], [0.0, 4.61, 12.71], [-4.61, 6.14, 13.05], [0.0, 4.61, 14.97], [-4.61, 6.14, 15.31], [-0.0, 4.61, 17.15], [1.54, 3.07, 18.63], [-0.03, 4.61, 20.54], [1.54, 3.07, 20.84], [-0.0, 7.67, 7.2], [1.53, 6.14, 7.56], [-0.0, 7.68, 9.39], [1.53, 6.14, 10.88], [0.0, 7.68, 12.71], [1.54, 6.14, 13.05], [0.0, 7.68, 14.97], [1.54, 6.14, 15.31], [-0.0, 7.68, 17.16], [1.53, 6.14, 18.65], [-3.07, 1.54, 20.59], [1.52, 6.12, 20.83], [-0.0, -0.0, 36.07], [0.76, 5.37, 34.35], [0.0, 0.0, 32.51], [0.77, 5.38, 30.68], [-0.0, 0.0, 28.84], [0.69, 5.36, 27.0], [-3.07, 9.21, 25.41], [1.37, 5.61, 23.19], [1.54, 3.07, 36.07], [-0.77, 2.3, 34.35], [1.54, 3.08, 32.51], [-0.77, 2.31, 30.68], [1.53, 3.07, 28.84], [-0.75, 2.23, 27.0], [1.54, 3.08, 25.12], [-1.0, 2.91, 23.19], [-3.07, 1.53, 36.07], [-2.31, 6.91, 34.35], [-3.07, 1.54, 32.51], [-2.31, 6.91, 30.68], [-3.07, 1.54, 28.84], [-2.33, 6.98, 27.0], [-3.08, 1.54, 25.1], [-2.07, 6.31, 23.19], [-1.54, 4.61, 36.07], [-3.84, 3.84, 34.35], [-1.54, 4.61, 32.51], [-3.84, 3.84, 30.68], [-1.54, 4.61, 28.84], [-3.77, 3.86, 27.0], [-1.54, 4.61, 25.41], [-4.44, 3.61, 23.19]], "largest_force_eV_per_A": 0.062}, "run_times": ["structure search with the learned potential PET-MAD and D3 (92 atoms): 125 s on 16 vCPUs (AMD EPYC).", "r²SCAN+rVV10 relaxation of a slab in our DFT code, 5 runs (32 to 92 atoms): 33 to 213 s each on 16 vCPUs (Intel Xeon).", "r²SCAN+rVV10 single point of a slab in our DFT code, 5 runs (32 to 92 atoms): 28 to 445 s each on 16 vCPUs (Intel Xeon)."]}